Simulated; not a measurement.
{"material": "amorphous Hf₄₂Zr₃₀Ti₂₈ oxide", "family": "amorphous high-κ oxides", "design": {"base": "Hf", "second": "Zr", "second_percent": 30, "third": "Ti", "third_percent": 28, "fourth": null, "fourth_percent": 0, "nitrogen": 0}, "nominal_atomic_percent": {"Hf": 14.0, "O": 66.67, "Ti": 9.33, "Zr": 10.0}, "method": "One cell of this glass, which learned potentials quenched from the melt and DFT then relaxed. One cell's values scatter about the glass's. Springs kept the hot anions from pairing. So fast a quench leaves more disorder than a real glass has, and the composition may really crystallise or unmix. VASP then calculated the cells in r²SCAN+rVV10 at one k-point, without spin. A cell counts as relaxed if no force is over 0.15 eV/Å. A learned potential proposes how the ions follow a strain or a field, and directions in which it slides are pinned. That can leave one cell's modulus a fifth too high. The moduli are Voigt's averages, an upper bound. Neighbours are counted within 1.32 times the cation's usual distance to its three nearest anions, and their means are over the cations. The mean bond length averages each kind of bond's median. The formation energy is from the elements' crystals and molecules, whose runs had their own cutoff and k-meshes, with no correction. The electrons' responses are plain r²SCAN's. The spectrum is of independent electrons on a finer mesh, with the empty bands raised by HSE06's shift. Tauc's line is fitted where α is 30,000 to 200,000 per cm, and no gap is given where it ends well below the cells' lowest transitions. The index is at 633 nm, from ε∞ in a finite field, with that spectrum's dispersion.", "check_against_measurements": {"summary": "Against measurements on dense films and bulk glasses of oxides and oxynitrides, this method's mean error, and its root-mean-square error in a change, were: density 1% low and 5% (45 cases); Young's modulus 18% low and 21% (29 cases); index 1% high and 3% (34 cases); dielectric constant κ 3% low and 37% (76 cases); Tauc gap 13% low and 23% (31 cases, and 1 with no value). Over amorphous materials of all sorts, they were 1% high and 2% for 50 bond lengths, and 1% high and 13% for 53 coordination numbers. No formation energy or thermal conductivity was compared.", "properties": {"density": {"bar": "met", "least_change_taken_as_resolved": "12%"}, "Young's modulus": {"bar": "missed, with an error in a change of 21% (23% among films), against a bar of 11% and 64% for predicting no change", "least_change_taken_as_resolved": "26%"}, "refractive index": {"bar": "missed, with an error in a change of 4.1% among films, against a bar of 3.5% and 19% for predicting no change", "least_change_taken_as_resolved": "7%"}, "dielectric constant κ": {"bar": "missed, with an error in a change of 37% (45% among films), against a bar of 15% and 90% for predicting no change", "least_change_taken_as_resolved": "57%"}, "Tauc gap": {"bar": "missed, with an error in a change of 23%, against a bar of 9% and 39% for predicting no change", "least_change_taken_as_resolved": "26%"}, "mean bond length": {"bar": "missed, with an error in a change of 2.7% among films, against a bar of 2% and 22% for predicting no change", "least_change_taken_as_resolved": "4%"}, "mean coordination number": {"bar": "missed, with an error in a change of 13% (15% among films), against a bar of 10% and 69% for predicting no change", "least_change_taken_as_resolved": "17%"}}}, "known_limit": "In the comparison with measurements, five of nine films with much La or Zr had a calculated κ of 1.6 to 1.8 times the measured one, though two of LaLuO₃ had a third too little. So a rise in κ that comes from adding either may not be real.", "atoms_in_the_cell": {"Hf": 14, "O": 68, "Ti": 10, "Zr": 10}, "density_g_per_cm3": 6.499, "youngs_modulus_gpa": 136.686, "mean_coordination": 6.118, "mean_bond_length_angstrom": 2.057, "formation_energy_ev_per_atom": -3.562, "bulk_modulus_gpa": 121.917, "shear_modulus_gpa": 52.045, "failures": [], "structure_from_the_learned_potential": {"cubic_cell_side_angstrom": 10.814, "positions_angstrom": {"Hf": [[0.49, 6.03, 3.484], [3.891, 9.164, 8.657], [5.792, 1.728, 4.312], [7.274, 9.891, 9.684], [8.622, 3.456, 4.342], [8.567, 0.776, 6.377], [4.852, 9.767, 1.581], [10.206, 8.842, 0.907], [5.324, 1.639, 9.927], [5.114, 9.531, 4.941], [2.447, 3.547, 9.249], [1.123, 0.067, 8.329], [0.889, 3.543, 1.427], [5.409, 4.215, 2.173]], "O": [[6.842, 5.85, 2.493], [7.784, 8.186, 3.154], [10.16, 0.67, 7.72], [2.042, 4.375, 2.729], [0.827, 1.52, 1.996], [4.063, 8.375, 0.074], [7.857, 0.151, 8.112], [6.345, 6.536, 10.766], [8.697, 5.003, 10.576], [3.094, 10.37, 2.425], [9.331, 10.118, 5.288], [4.606, 5.256, 3.768], [5.803, 7.43, 5.117], [10.742, 7.951, 2.774], [5.9, 3.216, 0.444], [9.09, 2.672, 8.89], [7.357, 8.108, 8.756], [1.078, 9.755, 1.285], [0.792, 4.427, 10.234], [4.761, 7.283, 8.682], [2.479, 10.228, 9.74], [0.407, 0.852, 10.071], [10.058, 3.223, 2.886], [6.481, 2.996, 8.738], [5.189, 9.085, 6.956], [3.546, 5.261, 9.401], [7.271, 1.076, 10.404], [9.687, 6.789, 9.021], [8.485, 1.373, 3.675], [6.869, 10.617, 5.35], [4.861, 8.321, 3.005], [5.061, 5.534, 6.968], [2.18, 2.378, 5.508], [3.117, 5.983, 5.539], [9.72, 2.531, 5.803], [7.348, 4.804, 5.466], [9.365, 5.521, 4.062], [8.221, 7.415, 6.178], [8.746, 7.339, 0.659], [3.248, 8.639, 4.97], [3.952, 2.228, 8.503], [9.318, 2.154, 0.601], [4.319, 0.586, 5.314], [9.411, 10.401, 2.113], [2.625, 7.766, 7.566], [5.323, 10.482, 9.245], [2.429, 2.629, 0.258], [6.662, 9.145, 0.789], [4.312, 0.718, 0.603], [2.08, 4.659, 7.525], [1.541, 2.145, 7.911], [0.392, 9.044, 7.509], [7.252, 5.552, 8.174], [1.02, 4.569, 4.92], [9.237, 9.911, 10.227], [4.635, 3.021, 5.911], [10.744, 5.405, 1.618], [5.913, 10.773, 3.124], [4.34, 2.766, 3.23], [7.157, 2.311, 5.817], [6.869, 3.242, 3.268], [0.577, 7.446, 10.789], [1.12, 9.957, 4.796], [0.581, 7.344, 5.461], [4.226, 5.543, 1.155], [2.795, 10.558, 7.193], [10.203, 5.191, 6.988], [2.333, 7.052, 3.134]], "Ti": [[3.343, 6.065, 7.528], [10.541, 5.922, 10.631], [9.44, 0.994, 9.455], [7.162, 7.415, 1.482], [3.353, 1.593, 6.621], [4.457, 6.571, 10.564], [9.772, 1.458, 2.202], [1.584, 8.78, 6.094], [7.913, 6.436, 9.556], [3.925, 6.924, 4.111]], "Zr": [[7.617, 6.49, 4.366], [1.709, 9.054, 3.152], [7.848, 3.226, 10.356], [2.203, 0.543, 0.701], [6.236, 7.299, 7.167], [3.053, 4.015, 4.518], [6.273, 3.889, 6.966], [8.186, 10.11, 3.745], [10.019, 7.127, 7.017], [0.476, 3.593, 6.564]]}}, "structure_relaxed_by_dft": {"cubic_cell_side_angstrom": 10.834, "positions_angstrom": {"Hf": [[0.48, 6.021, 3.491], [3.9, 9.196, 8.657], [5.802, 1.745, 4.355], [7.289, 9.895, 9.713], [8.643, 3.464, 4.35], [8.578, 0.774, 6.392], [4.869, 9.807, 1.593], [10.217, 8.852, 0.936], [5.339, 1.63, 9.933], [5.112, 9.566, 4.97], [2.447, 3.566, 9.264], [1.131, 0.089, 8.334], [0.891, 3.542, 1.415], [5.424, 4.21, 2.193]], "O": [[6.834, 5.869, 2.491], [7.799, 8.2, 3.152], [10.175, 0.666, 7.724], [2.036, 4.352, 2.745], [0.818, 1.525, 1.969], [4.1, 8.396, 0.094], [7.884, 0.12, 8.128], [6.364, 6.562, 10.769], [8.728, 5.001, 10.58], [3.097, 10.394, 2.408], [9.305, 10.125, 5.291], [4.602, 5.272, 3.775], [5.806, 7.447, 5.13], [10.768, 7.95, 2.778], [5.922, 3.201, 0.468], [9.078, 2.659, 8.894], [7.381, 8.12, 8.772], [1.076, 9.767, 1.277], [0.802, 4.439, 10.244], [4.768, 7.315, 8.697], [2.495, 10.254, 9.744], [0.401, 0.842, 10.081], [10.089, 3.229, 2.895], [6.475, 3.005, 8.772], [5.207, 9.113, 6.967], [3.552, 5.277, 9.415], [7.286, 1.072, 10.399], [9.711, 6.809, 9.043], [8.506, 1.391, 3.681], [6.863, 10.682, 5.359], [4.838, 8.359, 3.031], [5.087, 5.54, 7.004], [2.195, 2.394, 5.543], [3.136, 6.003, 5.562], [9.735, 2.542, 5.813], [7.357, 4.812, 5.463], [9.37, 5.527, 4.053], [8.219, 7.405, 6.191], [8.758, 7.347, 0.647], [3.25, 8.66, 4.981], [3.956, 2.224, 8.517], [9.329, 2.164, 0.602], [4.32, 0.6, 5.325], [9.441, 10.427, 2.135], [2.64, 7.791, 7.566], [5.345, 10.496, 9.259], [2.426, 2.63, 0.243], [6.685, 9.174, 0.804], [4.33, 0.709, 0.595], [2.099, 4.663, 7.527], [1.526, 2.167, 7.945], [0.414, 9.07, 7.513], [7.279, 5.549, 8.19], [1.032, 4.593, 4.941], [9.243, 9.939, 10.282], [4.664, 3.036, 5.927], [10.763, 5.399, 1.619], [5.925, 10.798, 3.142], [4.348, 2.782, 3.254], [7.178, 2.32, 5.843], [6.877, 3.246, 3.296], [0.575, 7.461, 10.826], [1.112, 9.952, 4.781], [0.565, 7.345, 5.469], [4.266, 5.552, 1.15], [2.822, 10.608, 7.218], [10.228, 5.203, 6.999], [2.331, 7.041, 3.16]], "Ti": [[3.35, 6.079, 7.52], [10.57, 5.93, 10.658], [9.452, 0.986, 9.462], [7.175, 7.429, 1.473], [3.38, 1.606, 6.646], [4.465, 6.586, 10.574], [9.794, 1.467, 2.21], [1.572, 8.77, 6.088], [7.936, 6.438, 9.572], [3.947, 6.95, 4.115]], "Zr": [[7.621, 6.506, 4.37], [1.727, 9.057, 3.141], [7.853, 3.223, 10.387], [2.205, 0.534, 0.684], [6.244, 7.318, 7.189], [3.063, 4.025, 4.537], [6.309, 3.903, 6.988], [8.167, 10.152, 3.73], [10.024, 7.143, 7.043], [0.477, 3.595, 6.578]]}}, "run_times": ["melt and quench on the learned potential PET-MAD-S 1.6 (with VASP's single points, to correct its pressure), 6 runs (99 to 102 atoms): 7,162 to 9,526 s each on 4 vCPUs (AMD EPYC).", "r²SCAN+rVV10 relaxation in VASP, 6 runs (99 to 102 atoms): 422 to 8,548 s each on 16 vCPUs (AMD EPYC, Intel Xeon).", "r²SCAN response to a field in VASP, 4 runs (99 to 102 atoms): 1,162 to 2,145 s each on 16 vCPUs (AMD EPYC, Intel Xeon).", "r²SCAN+rVV10 force constants in VASP, 4 runs (99 to 102 atoms): 723 to 1,431 s each on 16 vCPUs (AMD EPYC, Intel Xeon).", "r²SCAN+rVV10 elastic constants in VASP, 5 runs (99 to 102 atoms): 1,148 to 2,291 s each on 16 vCPUs (AMD EPYC, Intel Xeon).", "HSE06 levels in VASP, 4 runs (99 to 102 atoms): 243 to 304 s each on 16 vCPUs (AMD EPYC, Intel Xeon).", "r²SCAN optical spectrum in VASP, 4 runs (99 to 102 atoms): 908 to 1,169 s each on 16 vCPUs (AMD EPYC).", "r²SCAN+rVV10 elastic constants in VASP, with no result: 1,570 s on 16 vCPUs (AMD EPYC)."]}